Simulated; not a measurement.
{"title": "The resistivity that dilute Si adds to Ru", "method": "Plane-wave PAW DFT in our DFT code, at 570 eV with a Fermi–Dirac smearing of 0.1 eV. In a small cell of 72 sites, r²SCAN relaxed each defect from one or more shaken starts with no symmetry, and the lowest end was searched for lower electronic and magnetic states in each functional but LAK, which is run without spin, and only where r²SCAN finds no moment. A moment that gains under 0.01 eV is dropped. That form, and up to two within 0.2 eV of it, were then relaxed with their symmetry held in a large cell of 216 sites at the crystal's own lattice, which chose between them. The resistivity is that of a lone defect in the infinite metal, to all orders in the large cell's self-consistent potential (on 4×4×4 k-points), and is averaged over its equivalent sites and orientations. One at.% is one defect for each 100 of the crystal's atoms. PBEsol, RPBE and LAK take the same structure, scaled to their own volume of the crystal. It's the cold, dilute limit, with no phonons, clusters or Kondo effect, and with no spin–orbit coupling unless that is named.", "our tests": "In our r²SCAN tests on about ten symmetric defects in six good metals, a denser mesh or a smearing of 0.04 eV changed the resistivity by at most 2%, and a cell of half the size by at most 4% (or 5% for one very weak scatterer). On 28 impurities' places, about twice as many fresh starts of the same kinds found nothing lower by more than about 0.01 eV, but other kinds of start often did. The functionals' spread is no bound on the error. Where H, B, C, N, O, F, P, S, Cl or Ar stands for a host atom, it was also searched from farther off that site. That found a lower form or pair at about one site in five, as their records say. Other guests had that search only in a few roomy hosts. About 600 of the searched sites also had a wider search in VASP, which led to a still lower form or pair at about 4% of them, so some of the rest probably have one too.", "lab check": "This method passed its lab check on elemental metals. The main method differed from the measured residual resistivities of 67 solutes and vacancies, in 12 elemental metals, by 30% on average, where our limit for passing is 35%. The 6 vacancies were off by a factor of 1.6 on average (5 too high), and the 12 solutes in cobalt by a factor of 1.6 on average (11 too low). The worst was a magnetic solute, too low by a factor of 4.9 in r²SCAN, but within a quarter in three other functionals. The main method differed from 6 less certain values, among them Ru's only two, by a factor of 2.3 on average. We found no measurement for Rh, Ir or a compound.", "host": {"formula": "Ru", "structure": "hcp", "space group": "P6_3/mmc (194)", "a, b and c in r²SCAN, Å": [2.705, 2.705, 4.264]}, "defects": [{"defect": "Si on the Ru site", "the added resistivity in the dilute limit, in µΩ·cm per at.%, as a mean over directions": {"r²SCAN": 7.57, "PBEsol": 7.59, "RPBE": 7.65, "LAK": 7.68}, "the methods' range, as % of their mean": 1, "that resistivity along each axis, in r²SCAN": {"a": 7.94, "c": 6.81}, "that resistivity from the small cell, in r²SCAN": {"relaxed": 7.55, "with the host's atoms left on their sites": 7.56}, "the relaxed defect, in r²SCAN": {"nearest atoms' distances from it, Å (and those of their sites in the perfect crystal)": ["6 Ru at 2.64 (2.64)", "6 Ru at 2.71 (2.70)"], "largest move of a host atom, Å": 0.02, "swelling of the crystal at a fixed number of sites, Å³, from the stress": -1.0, "Bader charge, e": 0.34}, "search": {"starts": 1}}], "series": ["The resistivity of Si in place of an atom in conductors for wiring", "The resistivity of foreign atoms on the Ru site of Ru"], "structures, in r²SCAN": {"crystal": {"primitive vectors, Å": [[2.7045, 0.0, 0.0], [-1.3523, 2.3422, 0.0], [0.0, 0.0, 4.2635]], "atoms, Å": ["Ru 0 1.5615 1.0659", "Ru 1.3523 0.7807 3.1976"], "supercell, in primitive vectors": [[3, -3, 0], [-3, -6, 0], [0, 0, -4]]}, "Si on the Ru site": {"place in the crystal, Å": [0.0, 1.561, 1.066], "nearest atoms, from there": ["Si 0 0 0", "Ru 0 1.55 -2.139", "Ru 0 1.55 2.139", "Ru 1.343 -0.775 -2.139", "Ru 1.343 -0.775 2.139", "Ru -1.343 -0.775 -2.139", "Ru -1.343 -0.775 2.139", "Ru 2.709 0.013 0", "Ru 1.366 2.339 0", "Ru -1.366 2.339 0", "Ru 1.343 -2.352 0", "Ru -1.343 -2.352 0", "Ru -2.709 0.013 0", "Ru 2.707 1.563 -2.134", "Ru 2.707 1.563 2.134", "Ru 0 -3.126 -2.134", "Ru 0 -3.126 2.134", "Ru -2.707 1.563 -2.134", "Ru -2.707 1.563 2.134", "Ru 0 0 4.249", "Ru 0 0 -4.249"]}}, "run_times": ["r²SCAN relaxation of the perfect crystal in our DFT code (2 atoms): 9 s on 8 vCPUs (AMD EPYC).", "r²SCAN relaxations from several starts, without symmetry, in our DFT code (72 atoms): 975 s on 16 vCPUs (AMD EPYC).", "r²SCAN search for lower electronic states in our DFT code (72 atoms): 947 s on 16 vCPUs (AMD EPYC).", "PBEsol stresses of the perfect crystal, for its volume, in our DFT code (2 atoms): 14 s on 8 vCPUs (AMD EPYC).", "PBEsol search for lower electronic states in our DFT code (72 atoms): 256 s on 16 vCPUs (AMD EPYC).", "RPBE stresses of the perfect crystal, for its volume, in our DFT code (2 atoms): 15 s on 8 vCPUs (AMD EPYC).", "RPBE search for lower electronic states in our DFT code (72 atoms): 258 s on 16 vCPUs (AMD EPYC).", "r²SCAN relaxation in our DFT code (216 atoms): 339 s on 16 vCPUs (AMD EPYC).", "r²SCAN residual resistivity in our DFT code, 3 runs (72 to 216 atoms): 90 to 1,119 s each on 16 vCPUs (AMD EPYC).", "PBEsol residual resistivity in our DFT code (216 atoms): 852 s on 16 vCPUs (AMD EPYC).", "RPBE residual resistivity in our DFT code (216 atoms): 563 s on 16 vCPUs (AMD EPYC).", "LAK stresses of the perfect crystal, for its volume, in our DFT code (2 atoms): 19 s on 8 vCPUs (AMD EPYC).", "LAK residual resistivity in our DFT code, in which at least one calculation stopped for want of memory: 369 s on 16 vCPUs (AMD EPYC).", "LAK residual resistivity in our DFT code (216 atoms): 37 s on one H200.", "r²SCAN single point on the perfect supercell in our DFT code, 2 runs (72 to 216 atoms): 18 to 61 s each on 16 vCPUs (AMD EPYC).", "PBEsol single point on the perfect supercell in our DFT code (216 atoms): 57 s on 16 vCPUs (AMD EPYC).", "RPBE single point on the perfect supercell in our DFT code (216 atoms): 56 s on 16 vCPUs (AMD EPYC).", "r²SCAN stresses of the perfect crystal, for its volume, in our DFT code (2 atoms): 17 s on 8 vCPUs (AMD EPYC)."]}